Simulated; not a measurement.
{"formula": "CaY2Mg", "space_group": "P4/mmm", "property": "plasma frequency and Fermi velocity", "method": {"name": "r²SCAN", "program": "The DFT code and BoltzTraP2 26.3.1", "known_error": "In our tests on 28 metals, its plasma frequencies missed the measured ones by 13% in the median and were mostly too high, most of all in the magnets Fe and FeSn, at 1.7 and 2.6 times the measured."}, "notes": ["BoltzTraP2 interpolated the bands from 936 irreducible k-points. The sums over the Fermi surface are at 300 K, without spin–orbit coupling. The plasma frequency is Drude's, unscreened. All electrons are taken to have one mean free path λ, which isn't calculated. Correlations that make electrons heavier are left out."], "structure": {"cell": {"a": 3.79, "c": 9.121}, "sites": [["Ca", "1a", 0, 0, 0], ["Y", "2h", 0.5, 0.5, 0.2995], ["Mg", "1b", 0, 0, 0.5]], "relaxed_in": "r²SCAN", "starting_structure": "a calculated one from the Alexandria database"}, "values": {"plasma_frequency_eV": 1.96, "rms_fermi_velocity_1e5_m_per_s": 2.46, "resistivity_times_mean_free_path_1e-16_ohm_m2": 37.6, "lowest_plasma_frequency_eV": 1.83, "highest_plasma_frequency_eV": 2.2, "resistivity_times_mean_free_path_along_best_axis_1e-16_ohm_m2": 29.6, "resistivity_times_mean_free_path_along_worst_axis_1e-16_ohm_m2": 43.5}, "ground_state": {"method": "r²SCAN", "program": "dft", "energy_above_hull_meV_per_atom": 75, "magnetic_order": "none"}, "notes_on_the_results": {"notes": ["The plasma frequency is 1.83 eV in the ab plane and 2.20 along c, with a root mean square of 1.96. On their own k-mesh, these sums have 0.80 states per eV and atom at the Fermi level.", "The resistivity times λ is 43.5 × 10⁻¹⁶ Ω m² in the ab plane and 29.6 along c, with a harmonic mean of 37.6."]}, "run_times": {"this_property": ["r²SCAN single point with band energies, 6 runs (4 atoms, 384 k-points): from 13 s (bands at 72 k-points) to 21 s (bands at 320 k-points) on 4 vCPUs (Intel Xeon), summing to 1.7 min.", "r²SCAN single point with band energies (4 atoms, 384 k-points, bands at 936 k-points): 9 s on 16 vCPUs (Intel Xeon).", "BoltzTraP2, band interpolation and Boltzmann transport, 4 runs (4 atoms, 5 bands): from 2 s (72 irreducible k-points) to 8 s (936 irreducible k-points) on 4 vCPUs (AMD EPYC), summing to 15 s.", "Together these used 10 vCPU-minutes."]}}